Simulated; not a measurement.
{"formula": "Rb2AuCl", "space_group": "Cmcm", "property": "relaxed structure and formation energy", "method": {"name": "r²SCAN+rVV10", "program": "our DFT code"}, "notes": ["A learned potential took the relaxation's first steps, and DFT finished it. No distortion of lower symmetry was looked for, except any that an order of spins or orbitals brings, so the crystal may be unstable against one.", "The values with spin–orbit coupling rest on a further run, with no atom moved. All the others leave it out. In our tests on six compounds, our DFT code and VASP differed by 0.01 eV per atom on average in the coupling's effect on the formation energy.", "The hull is built from a list of measured and predicted phases of these elements, in the same method. Most of those were relaxed by a learned potential and then loosely by DFT, which in a few left the potential's cell as it was.", "In our tests the cohesive energies of 22 transition metals missed by 0.4 eV per atom on average, and a compound carries its elements' errors in proportion.", "A label such as Rb1 counts that element's sites, in the structure's order.", "The formation energy is relative to bcc Rb, fcc Au and Cl₂ molecules.", "Our list of phases has no other structure of this formula, so none was compared."], "caution": "Some of these results are doubtful; see the notes after them.", "structure": {"cell": {"a": 4.68, "b": 25.673, "c": 4.7}, "sites": [["Rb", "4c", 0, 0.0663, 0.25], ["Rb", "4c", 0, 0.3168, 0.25], ["Au", "4c", 0, 0.4661, 0.25], ["Cl", "4c", 0, 0.1903, 0.25]], "relaxed_in": "r²SCAN+rVV10", "before_relaxation": {"source": "a calculated one from the Alexandria database", "space_group": "Cmcm", "cell": {"a": 4.794, "b": 26.361, "c": 4.846}, "sites": [["Rb", "4c", 0, 0.0662, 0.25], ["Rb", "4c", 0, 0.3153, 0.25], ["Au", "4c", 0, 0.4652, 0.25], ["Cl", "4c", 0, 0.1897, 0.25]]}}, "values": {"formation_energy_eV_per_atom": -1.254, "energy_above_hull_meV_per_atom": 17, "cohesive_energy_eV_per_atom": 2.95, "band_gap_eV": 0.62, "gap_is_direct": true, "least_direct_gap_eV": 0.62, "density_g_per_cm3": 4.74, "volume_Å3_per_atom": 35.29, "magnetic_order": "none", "formation_energy_with_spin_orbit_eV_per_atom": -1.232, "band_gap_with_spin_orbit_eV": 0.64, "least_direct_gap_with_spin_orbit_eV": 0.64, "dimensions_of_bonding": 3, "is_polar": false, "nearest_neighbours_Å": {"Au–Au": 2.92, "Rb–Cl": 3.18}, "neighbours": {"Rb1": "1 Cl at 3.18 Å and 6 Au (4 at 3.42 and 2 at 3.48 Å)", "Rb2": "5 Cl (1 at 3.25 and 4 at 3.32 Å) [RbCl₅ square pyramid]", "Au": "2 Au at 2.92 Å (107° apart) and 6 Rb (4 at 3.42 and 2 at 3.48 Å)", "Cl": "6 Rb (1 at 3.18, 1 at 3.25 and 4 at 3.32 Å) [ClRb₆ octahedron, angles 87 to 93°]"}, "lowest_mixture_of_other_formulas": [{"formula": "RbAu", "space_group": "Cmcm", "share_of_atoms": 0.5, "formation_energy_eV_per_atom": -0.26, "structure_is_from": "Alexandria"}, {"formula": "RbCl", "space_group": "Pm-3m", "share_of_atoms": 0.5, "formation_energy_eV_per_atom": -2.282, "structure_is_from": "the Materials Project"}], "energy_above_that_mixture_meV_per_atom": 17}, "notes_on_the_results": {"notes": ["With a gap as narrow as this crystal's, r²SCAN+rVV10 can put the wrong valley lowest, as it does in Ge.", "The RbAu in the mixture lies 20 meV per atom below a measured form, which is in space group Pm-3m (COD 1517938).", "The RbCl in the mixture lies 5 meV per atom below its usual form, which is in space group Fm-3m (COD 9009736).", "The relaxed crystal is itself among the listed phases, one from Alexandria.", "No moments survive from a start with parallel spins.", "The band gap is direct, at the zone-boundary point k = (0.5, 0.5, 0). Here k is in the reciprocal axes of the conventional cell.", "In our tests on compounds of Rh, Ir, Pd, Pt or Au with oxygen or a halogen, so narrow a gap in r²SCAN+rVV10 was typically 45 to 65% narrower than HSE06's, which may itself be too wide."], "on_the_method": {"known_error": "On compounds with a large volume per atom in our tests, it missed measured formation enthalpies by 0.06 eV per atom and volumes by 1.7% on average. Its competing phases and elements may have used any of our builds. Put on one zero, their energies agreed within 0.13 meV per atom in nine of ten, but about one magnetic run in fifty ended in another state."}}, "run_times": {"relaxation_and_ground_state": ["The learned potential PET-MAD, first guess at the structure, which DFT may not use (8 atoms): 10 s on 4 vCPUs (AMD EPYC).", "Our DFT code, r²SCAN+rVV10 single point, 3 runs (8 atoms): from 11 s (60 k-points) to 19 s (160 k-points) on 4 vCPUs (Intel Xeon), summing to 47 s.", "Our DFT code, r²SCAN+rVV10 relaxation, 2 runs (8 atoms): 5 s (72 k-points, 6 steps) and 6 s (160 k-points, 4 steps) on 16 vCPUs (AMD EPYC).", "Our DFT code, r²SCAN+rVV10 single point with band energies (8 atoms, 80 k-points, bands at 96 k-points): 9 s on 16 vCPUs (Intel Xeon).", "Our DFT code, r²SCAN+rVV10 single point with band energies (8 atoms, 80 k-points, bands at 8 k-points): 12 s on 4 vCPUs (Intel Xeon).", "Our DFT code, r²SCAN+rVV10+SOC single point with band energies (8 atoms, 60 k-points, bands at 12 k-points): 12 s on 16 vCPUs (Intel Xeon).", "Together these used 13 vCPU-minutes."]}}